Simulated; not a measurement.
{"material": "amorphous SiO₂/largely crystalline HfO₂ with an oxide layer of 75% Ge and 25% Sr", "family": "dipole layers between amorphous silica and largely crystalline hafnia", "design": {"dopant": "Ge", "codopant": "Sr", "share": 25}, "added_cations_1e14_per_cm2": {"Ge": 5.44, "Sr": 1.81}, "method": "Learned potentials made this structure. NEP89 quenched the two films, and PET-MAD relaxed them, and then, with every mass set to 25 u, melted the middle of the stack at 5000 K, held it at 3200 K for 4.5 ps, cooled it to 1400 K in 9 ps and then to 100 K, and relaxed it. r²SCAN at 500 eV (PAW, Γ point, dipole correction) then relaxed it for up to 12 steps, towards 0.12 eV/Å. Atoms tagged 0 stayed where the potentials put them, and those tagged 2 moved as one body. The undoped stacks' and crystalline oxides' values were calculated beforehand in the DFT code, with the same PAW files. A threshold shift is the vacuum step of a blank, which is the same stack with a layer of HfO₂, less this stack's.", "check_against_measurements": "This method missed its check: for six elements, differences between mean shifts were 0.32 V off, where 0.25 was allowed and predicting no change gives 0.44. That supports a large change's direction, and not its size. The other quantities are unchecked. No measured shift was compared for Ge. Measured with Sr alone, in other stacks: the most negative of five caps of unknown dose (Kirsch et al., Applied Physics Letters, 2008), whose shifts were 0.25 to 0.6 V in size (Sivasubramani et al., VLSI Symposium 2007).", "limits": "There is no silicon channel, gate metal or fixed charge, and the layer was put at the interface by hand. The potentials have no explicit long-range electrostatics. PET-MAD's energies favour large dipoles more than r²SCAN's do, so it probably exaggerates differences between layers. The slab's free faces can set its gap. The melt's height is fixed by an assumed volume for each oxide, which the added thickness mostly repeats.", "note": "This is one small glass. Its step scatters from glass to glass by 0.6 to 1.2 V, depending on the layer, so only the mean of many is a prediction. A state's shares are as the DFT code divides it among the atoms, and another division would give other shares.", "zero_of_the_shifts": "The blank only adds HfO₂ to HfO₂, which should shift nothing, yet its vacuum step lies 0.26 ± 0.05 V from that of the stack with no layer, for an unknown cause. So the zero of these shifts is unsure by about that much, and those from the blank were mostly more negative than the measured ones.", "threshold_shift_of_all_cells_V": {"mean": -0.5, "standard_error": 0.07, "cells": 128, "mean_from_the_stack_with_no_layer": -0.235}, "r2SCAN": {"vacuum_step_hafnia_less_silica_eV": -1.091, "slab_gap_eV": 3.481, "highest_filled_state_shares": {"Si": 0.05, "O": 0.94, "Hf": 0.0, "Ge": 0.0, "Sr": 0.01}, "lowest_empty_state_shares": {"Si": 0.0, "O": 0.41, "Hf": 0.59, "Ge": 0.01, "Sr": 0.0}, "threshold_shift_V": -0.437, "largest_force_left_eV_per_angstrom": 0.057, "dopants": {"Ge": {"effective_coordination_number": 4.15, "oxygen_bond_angstrom": 1.771, "share_of_its_oxygens_on_Si": 0.1, "share_of_its_oxygens_on_Hf": 0.71}, "Sr": {"effective_coordination_number": 4.6, "oxygen_bond_angstrom": 2.497, "share_of_its_oxygens_on_Si": 0.4, "share_of_its_oxygens_on_Hf": 0.5}}, "Si_O_Si_bridges": 45, "oxygens_on_one_Si": 6, "O_O_bonds": 0}, "structure_from_the_learned_potentials": {"cell_angstrom": [10.5, 10.5, 29.0], "elements": "Si O O O O O O O O O Si O Si O O Si Si Si O O O O Si O O O O O Si O O Si O O O Si Si O O O O O O O O Si O Si O O Si Si Si O Si Si Si Si O O Si O O Si O O O Si O O Si O O O Hf Hf Hf O O Hf Hf O O O O Hf O O O Hf O O Hf O O O Hf O O Hf Hf Hf O Hf O O O O Hf O Hf O O O Hf Hf O O O O Hf O Hf O Hf O O O O Hf O O O O O O O Hf O O O O Hf Hf O Ge O O Sr O O O O O O O Ge Ge O Ge O Ge O O Ge Sr", "tags": "1011111110001011000010010010010011111100010010001011111110001100110001112112111111112222111212121212212112212222211121222121221212221121112112221111111111111111111111", "positions_angstrom": [[6.756, 4.198, 11.546], [1.604, 3.578, 8.526], [9.126, 1.544, 9.507], [2.192, 2.932, 10.899], [7.746, 5.432, 12.004], [8.065, 9.743, 9.816], [7.23, 10.328, 12.388], [5.816, 4.713, 10.317], [5.54, 9.491, 10.51], [5.848, 6.997, 8.889], [1.526, 3.075, 6.993], [8.261, 9.441, 5.262], [9.217, 2.425, 10.84], [1.726, 1.472, 6.928], [9.772, 7.059, 11.848], [0.414, 8.174, 11.563], [8.939, 3.014, 5.908], [4.393, 4.19, 6.935], [9.164, 0.213, 7.385], [5.529, 4.785, 5.877], [3.912, 0.994, 10.353], [5.599, 0.946, 6.091], [9.341, 0.075, 5.768], [10.481, 9.515, 12.37], [7.541, 5.536, 7.446], [2.897, 3.779, 6.33], [5.761, 3.96, 15.476], [0.413, 10.182, 5.506], [8.28, 0.438, 8.706], [1.865, 7.543, 11.865], [4.138, 5.215, 8.168], [7.196, 8.347, 5.894], [10.176, 3.665, 10.463], [7.279, 7.92, 11.584], [1.372, 0.624, 9.777], [0.422, 0.526, 12.73], [1.527, 9.553, 9.336], [5.944, 3.731, 12.86], [1.435, 9.415, 7.746], [3.192, 10.084, 5.858], [8.231, 4.339, 5.205], [5.831, 1.509, 14.407], [5.116, 2.912, 7.631], [6.744, 0.899, 8.42], [8.394, 6.613, 9.624], [7.1, 5.345, 5.887], [7.702, 2.66, 6.932], [7.386, 6.855, 8.39], [2.992, 9.114, 9.88], [7.171, 6.848, 5.207], [1.219, 3.908, 10.049], [4.901, 5.809, 9.483], [2.406, 1.352, 10.827], [7.726, 2.97, 11.138], [4.302, 10.049, 9.685], [8.319, 6.744, 11.234], [7.052, 9.437, 11.06], [1.708, 10.411, 6.489], [7.702, 8.119, 7.424], [9.097, 1.572, 5.116], [6.353, 3.017, 14.277], [7.982, 3.112, 14.437], [4.488, 10.1, 8.086], [6.295, 1.896, 7.229], [0.406, 8.611, 9.992], [1.966, 0.765, 12.281], [5.653, 8.899, 5.912], [4.717, 10.113, 6.477], [10.487, 3.394, 6.419], [1.517, 5.435, 10.388], [2.585, 6.116, 11.406], [3.869, 6.517, 10.466], [4.727, 6.051, 23.883], [1.433, 6.101, 20.263], [7.967, 7.308, 19.701], [6.166, 9.554, 22.357], [6.81, 10.313, 14.313], [4.673, 8.973, 17.331], [9.08, 3.72, 16.79], [9.506, 2.216, 15.557], [2.267, 7.97, 19.762], [6.249, 9.582, 20.164], [1.86, 8.652, 14.322], [8.983, 10.027, 19.308], [2.285, 6.053, 23.832], [0.915, 2.553, 22.351], [9.978, 9.552, 23.883], [5.051, 0.804, 22.065], [6.401, 6.042, 20.274], [5.594, 4.312, 19.538], [4.533, 1.292, 18.065], [10.3, 7.803, 22.069], [3.906, 1.175, 19.933], [5.052, 7.802, 22.07], [1.645, 7.591, 17.915], [10.301, 4.304, 22.067], [8.695, 9.893, 17.15], [2.285, 2.553, 23.825], [0.066, 6.166, 15.988], [8.831, 4.301, 23.46], [6.168, 2.552, 22.362], [9.119, 3.944, 18.749], [9.978, 6.052, 23.883], [7.381, 0.828, 19.599], [0.837, 2.673, 20.27], [5.051, 4.301, 22.069], [2.327, 0.8, 21.87], [5.926, 2.249, 20.234], [0.916, 6.053, 22.357], [2.285, 9.556, 23.83], [3.579, 4.3, 23.457], [7.536, 2.555, 23.839], [7.579, 4.298, 21.876], [6.611, 7.794, 18.287], [1.954, 4.234, 19.732], [1.425, 4.505, 16.144], [7.579, 0.808, 21.876], [0.974, 9.595, 20.219], [7.578, 7.802, 21.875], [4.726, 9.552, 23.881], [3.579, 0.801, 23.455], [2.756, 3.036, 16.59], [6.165, 6.051, 22.359], [4.577, 4.897, 17.96], [3.58, 7.801, 23.458], [7.536, 9.556, 23.83], [7.171, 3.978, 18.52], [2.329, 4.304, 21.871], [8.96, 2.126, 19.641], [8.83, 7.802, 23.459], [9.979, 2.551, 23.88], [10.3, 0.802, 22.065], [10.096, 1.058, 17.345], [7.544, 8.704, 15.844], [4.726, 2.55, 23.884], [0.058, 9.151, 16.286], [4.083, 7.208, 19.486], [0.153, 0.829, 19.371], [7.536, 6.054, 23.832], [5.359, 8.993, 14.727], [8.427, 0.48, 15.307], [2.328, 7.802, 21.875], [0.916, 9.553, 22.355], [8.832, 0.802, 23.46], [5.766, 6.513, 15.811], [5.89, 8.233, 16.318], [3.136, 5.544, 15.654], [0.44, 3.417, 14.887], [3.649, 7.352, 13.934], [0.4, 0.688, 14.373], [9.08, 5.75, 19.582], [3.064, 5.416, 12.711], [3.672, 3.275, 19.834], [2.109, 1.144, 18.726], [3.695, 9.646, 19.784], [9.872, 1.597, 12.096], [5.073, 8.6, 19.045], [1.336, 9.905, 15.27], [0.796, 4.327, 18.088], [0.171, 7.519, 17.068], [9.167, 7.852, 17.927], [4.706, 5.116, 16.268], [7.142, 0.478, 17.723], [2.636, 0.214, 16.072], [3.02, 1.455, 17.2], [8.204, 5.474, 15.321]]}, "structure_after_r2SCAN": {"cell_angstrom": [10.5, 10.5, 29.0], "elements": "Si O O O O O O O O O Si O Si O O Si Si Si O O O O Si O O O O O Si O O Si O O O Si Si O O O O O O O O Si O Si O O Si Si Si O Si Si Si Si O O Si O O Si O O O Si O O Si O O O Hf Hf Hf O O Hf Hf O O O O Hf O O O Hf O O Hf O O O Hf O O Hf Hf Hf O Hf O O O O Hf O Hf O O O Hf Hf O O O O Hf O Hf O Hf O O O O Hf O O O O O O O Hf O O O O Hf Hf O Ge O O Sr O O O O O O O Ge Ge O Ge O Ge O O Ge Sr", "tags": "1011111110001011000010010010010011111100010010001011111110001100110001112112111111112222111212121212212112212222211121222121221212221121112112221111111111111111111111", "positions_angstrom": [[6.745, 4.264, 11.529], [1.604, 3.578, 8.526], [9.093, 1.585, 9.482], [2.184, 2.968, 10.897], [7.734, 5.498, 11.983], [8.068, 9.761, 9.828], [7.197, 10.44, 12.368], [5.815, 4.738, 10.285], [5.53, 9.508, 10.515], [5.848, 6.997, 8.889], [1.526, 3.075, 6.993], [8.261, 9.441, 5.262], [9.196, 2.482, 10.802], [1.726, 1.472, 6.928], [9.761, 7.13, 11.864], [0.399, 8.254, 11.591], [8.939, 3.014, 5.908], [4.393, 4.19, 6.935], [9.164, 0.213, 7.385], [5.529, 4.785, 5.877], [3.91, 1.024, 10.338], [5.599, 0.946, 6.091], [9.341, 0.075, 5.768], [10.457, 9.586, 12.412], [7.541, 5.536, 7.446], [2.897, 3.779, 6.33], [5.607, 4.246, 15.43], [0.413, 10.182, 5.506], [8.28, 0.438, 8.706], [1.846, 7.605, 11.882], [4.138, 5.215, 8.168], [7.196, 8.347, 5.894], [10.162, 3.713, 10.417], [7.284, 7.99, 11.617], [1.378, 0.669, 9.738], [0.402, 0.616, 12.72], [1.523, 9.589, 9.334], [5.875, 3.874, 12.825], [1.435, 9.415, 7.746], [3.192, 10.084, 5.858], [8.231, 4.339, 5.205], [5.778, 1.738, 14.418], [5.116, 2.912, 7.631], [6.744, 0.899, 8.42], [8.396, 6.666, 9.629], [7.1, 5.345, 5.887], [7.702, 2.66, 6.932], [7.386, 6.855, 8.39], [2.982, 9.147, 9.89], [7.171, 6.848, 5.207], [1.216, 3.941, 10.044], [4.884, 5.828, 9.477], [2.402, 1.388, 10.806], [7.716, 3.03, 11.144], [4.298, 10.072, 9.684], [8.315, 6.812, 11.237], [7.041, 9.499, 11.071], [1.708, 10.411, 6.489], [7.702, 8.119, 7.424], [9.097, 1.572, 5.116], [6.252, 3.26, 14.291], [7.873, 3.407, 14.478], [4.488, 10.1, 8.086], [6.295, 1.896, 7.229], [0.391, 8.68, 10.017], [1.948, 0.794, 12.246], [5.653, 8.899, 5.912], [4.717, 10.113, 6.477], [10.487, 3.394, 6.419], [1.516, 5.464, 10.41], [2.578, 6.168, 11.421], [3.847, 6.547, 10.446], [4.668, 6.482, 23.846], [1.375, 6.508, 20.229], [7.908, 7.708, 19.675], [6.107, 9.985, 22.32], [6.768, 10.552, 14.295], [4.609, 9.35, 17.295], [9.035, 4.021, 16.78], [9.44, 2.511, 15.538], [2.197, 8.368, 19.722], [6.141, 10.036, 20.125], [1.888, 8.898, 14.37], [8.9, 10.407, 19.292], [2.226, 6.484, 23.795], [0.856, 2.984, 22.314], [9.918, 9.984, 23.846], [4.992, 1.235, 22.028], [6.341, 6.451, 20.24], [5.539, 4.71, 19.515], [4.476, 1.679, 18.066], [10.241, 8.234, 22.032], [3.853, 1.571, 19.936], [4.993, 8.233, 22.033], [1.577, 7.97, 17.875], [10.242, 4.735, 22.03], [8.638, 10.23, 17.134], [2.226, 2.984, 23.788], [-0.035, 6.484, 15.963], [8.772, 4.732, 23.423], [6.109, 2.984, 22.325], [9.078, 4.336, 18.727], [9.918, 6.483, 23.846], [7.314, 1.234, 19.534], [0.756, 3.114, 20.231], [4.992, 4.733, 22.032], [2.268, 1.232, 21.833], [5.889, 2.668, 20.198], [0.857, 6.485, 22.32], [2.226, 9.988, 23.793], [3.52, 4.731, 23.42], [7.477, 2.986, 23.802], [7.52, 4.729, 21.839], [6.552, 8.218, 18.272], [1.911, 4.641, 19.687], [1.333, 4.822, 16.086], [7.52, 1.239, 21.839], [0.91, 9.998, 20.184], [7.519, 8.234, 21.838], [4.667, 9.983, 23.844], [3.52, 1.232, 23.418], [2.672, 3.373, 16.562], [6.106, 6.482, 22.322], [4.457, 5.23, 17.955], [3.521, 8.232, 23.422], [7.477, 9.987, 23.793], [7.123, 4.413, 18.496], [2.27, 4.735, 21.834], [8.899, 2.512, 19.585], [8.771, 8.233, 23.422], [9.92, 2.982, 23.843], [10.241, 1.233, 22.028], [10.057, 1.378, 17.316], [7.466, 9.038, 15.846], [4.667, 2.981, 23.847], [-0.016, 9.462, 16.229], [4.018, 7.608, 19.458], [0.088, 1.224, 19.348], [7.477, 6.485, 23.795], [5.311, 9.233, 14.685], [8.397, 0.763, 15.252], [2.269, 8.233, 21.838], [0.857, 9.984, 22.318], [8.772, 1.233, 23.423], [5.702, 6.797, 15.861], [5.815, 8.541, 16.317], [3.039, 5.888, 15.645], [0.36, 3.706, 14.842], [3.637, 7.577, 13.864], [0.388, 0.906, 14.337], [9.015, 6.146, 19.556], [3.081, 5.524, 12.743], [3.61, 3.653, 19.858], [2.038, 1.559, 18.717], [3.603, 10.048, 19.743], [9.856, 1.659, 12.049], [4.994, 9.014, 19.016], [1.331, 10.172, 15.276], [0.742, 4.723, 18.051], [0.102, 7.849, 17.028], [9.112, 8.207, 17.908], [4.597, 5.417, 16.257], [7.111, 0.878, 17.66], [2.581, 0.532, 16.101], [2.96, 1.803, 17.195], [8.117, 5.757, 15.307]]}, "run_times": ["melt and quench of 2 cells with the learned potential PET-MAD, 64 runs (166 atoms): 2,012 to 7,295 s each on 4 vCPUs (AMD EPYC, Intel Xeon).", "r²SCAN relaxation, 128 runs (166 atoms): 103 to 1,021 s each on 16 vCPUs (AMD EPYC, Intel Xeon).", "HSE06 single point, 4 runs (166 atoms): 735 to 802 s each on 16 vCPUs (AMD EPYC, Intel Xeon)."]}